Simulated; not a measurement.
{"formula": "V5Mn6Ga", "space_group": "Immm", "property": "magnetic moments under pressure", "method": {"name": "r²SCAN, from cells of slightly less and more volume with the shape and atoms relaxed, at 0 K", "program": "dft", "known_error": "In our tests of r²SCAN on three strongly magnetic metals, the net moment's fall with pressure was within 12% of the measured one in two of them, but three times too small in YFe₂, and in 29 crystals whose d ln m/d ln V was 1 or more, another meta-GGA found no magnetic order in half, and typically differed by a factor of two in the rest."}, "notes": ["r²SCAN can give V, Cr or Mn moments that are too large, or that the real metal lacks, and may then make it far too soft. In one test, on ten metals in which a third or more of the atoms were of those elements and had at least 1 μB, three bulk moduli were 24 to 43% below the measured ones, and the rest within 18%.", "The remaining notes are on the crystal's structure and ground state.", "r²SCAN can give a metal moments that are too large, or that the real one lacks, and can choose the wrong order.", "r²SCAN's large moments on V made several metals' volumes over 5% too large in our tests."], "structure": {"cell": {"a": 4.23, "b": 5.973, "c": 12.694}, "sites": [["V", "2a", 0, 0, 0], ["V", "4i", 0, 0, 0.3386], ["V", "4j", 0.5, 0, 0.1681], ["Mn", "4h", 0, 0.2577, 0.5], ["Mn", "8l", 0, 0.2473, 0.1683], ["Ga", "2d", 0.5, 0, 0.5]], "relaxed_in": "r²SCAN", "starting_structure": "a calculated one from the Alexandria database"}, "values": {"log_moment_slope_with_log_volume": 1.74, "hydrostatic_bulk_modulus_GPa": 83.9}, "ground_state": {"method": "r²SCAN", "program": "dft", "energy_above_hull_meV_per_atom": 0, "magnetic_order": "ferrimagnetic"}, "notes_on_the_results": {"notes": ["With 2% less and more volume (steps of 0.02 in ln V), and the shape and atoms relaxed, in the same magnetic order, the pressure changes by +1.76 and −1.59 GPa, which is a bulk modulus of 83.9 GPa. Each 1% of volume changes a by 0.36%, b by 0.28% and c by 0.36%.", "The integral of the spin density's size, which is 2.51 μB per atom, changes by −3.59% when squeezed and by +3.36% when stretched, so d ln m/d ln V is 1.74. The net moment changes by −0.168 and +0.202 μB per formula unit."]}, "run_times": {"this_property": ["r²SCAN relaxation in a fixed cell, 6 runs (12 atoms, 540 k-points, spin-polarised, 3 steps): 36 to 65 s each on 16 vCPUs (Intel Xeon), summing to 5.2 min."]}}